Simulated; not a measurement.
{"formula": "MnPtTe4", "space_group": "C2/m", "property": "electric field gradients and quadrupole couplings", "method": {"name": "r²SCAN+rVV10", "program": "dft", "known_error": "These runs use the DFT code's usual PAW data, as the ground state did."}, "notes": ["The gradients are for atoms at rest. Vzz is the tensor's principal value of largest size. A coupling is the size of eQVzz/h, for the isotope's tabulated quadrupole moment Q (Stone, IAEA, INDC(NDS)-0833, 2021). A site's number counts its element's sites in the structure's order.", "Spin–orbit coupling is left out, which can move the gradients at and beside Pt and Te. In our tests it moved some heavy elements' by next to nothing, and Bi's in Bi₂Se₃ by over half.", "We haven't compared a gradient at Pt with measurement, so the known error doesn't cover it.", "The gradients are those of the magnetic state, whose order, uneven filling of the orbitals or slight distortion can give a site a gradient or an asymmetry that the structure's symmetry forbids. Where it makes a site's atoms differ, the largest is given. An NQR line leaves out the hyperfine field of that order, which would split it.", "The remaining notes are on the crystal's structure and ground state.", "r²SCAN+rVV10 can give a metal moments that are too large, or that the real one lacks, and can choose the wrong order."], "caution": "Some of these results are doubtful; see the notes after them.", "structure": {"cell": {"a": 12.946, "b": 3.988, "c": 6.974, "beta": 120.98}, "sites": [["Mn", "2a", 0, 0, 0], ["Pt", "2d", 0, 0.5, 0.5], ["Te", "4i", 0.1261, 0, 0.7844], ["Te", "4i", 0.369, 0, 0.7044]], "relaxed_in": "r²SCAN+rVV10", "starting_structure": "a calculated one from the Alexandria database"}, "values": {"sites": {"Mn": {"Vzz_1e21_V_per_m2": 1.65, "asymmetry": 0.32, "isotope": "55Mn", "quadrupole_coupling_size_MHz": 13.2, "highest_NQR_line_MHz": 3.88}, "Pt": {"Vzz_1e21_V_per_m2": -4.16, "asymmetry": 0.94, "Vzz_axis": "along b"}, "Te1": {"Vzz_1e21_V_per_m2": -17.9, "asymmetry": 0.04}, "Te2": {"Vzz_1e21_V_per_m2": 25.2, "asymmetry": 0.2}}}, "ground_state": {"method": "r²SCAN+rVV10", "program": "dft", "energy_above_hull_meV_per_atom": 25, "magnetic_order": "antiferromagnetic"}, "notes_on_the_results": {"notes": ["By Löwdin's projections in the DFT code, Pt's d orbitals hold 8.91 electrons, and dxy + dx²−y² − (dxz + dyz)/2 − dz² is +0.03, with z along the axis of Vzz. These counts move charge from anions to cations, so they compare only between sites with like neighbours, and to about 0.03 electron. A positive imbalance makes Vzz more positive, but uneven p orbitals, which aren't counted, often outweigh it.", "The gradient at Pt is what is left of large parts that cancel.", "At Mn, Te1 and Te2, a coarser mesh of k-points may change the gradient by up to a quarter, or by 0.04 × 10²¹ V/m² where it is small.", "Where the asymmetry is near 1, Vzz's sign and axis say little."]}, "run_times": {"this_property": ["r²SCAN+rVV10 single point with electric field gradients (12 atoms, 735 k-points, spin-polarised): 2.5 min on 16 vCPUs (Intel Xeon).", "r²SCAN+rVV10 single point with electric field gradients on a coarser k-mesh as a check (12 atoms, 320 k-points, spin-polarised): 3.1 min on 16 vCPUs (Intel Xeon).", "r²SCAN+rVV10 single point (12 atoms, 320 k-points, spin-polarised): 53 s on 16 vCPUs (AMD EPYC).", "Together these used 1.7 vCPU-hours."]}}